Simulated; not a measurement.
{"formula": "Ag10Si4O13", "space_group": "P-1", "property": "point defect", "of": {"defect": "interstitial H"}, "method": {"name": "HSE06 supercell at one k-point, with the atoms held where r²SCAN left them after a search in PBEsol, and corrected for its size", "program": "VASP 6.6.1, with our DFT code for the band gap and the permittivities, and pydefect 0.10.1 for the correction", "known_error": "Hydrogen's levels were 0.09 eV from measured ones on average in eight semiconductors."}, "notes": ["Charges from +1 to −1 were calculated, in a supercell of 108 atoms whose images lie 10.9 Å apart. There, at one mean-value k-point, away from Γ, VASP relaxed twelve defect structures with PBEsol, and then, with r²SCAN, the best at each charge that the defect held. A relaxation stops, often at its first step in the second functional, once it is predicted to gain under 4 meV more in the first or 8 meV in the second, and that gain is counted. One that runs out of steps may have up to 50 meV left. The size correction (after Kumagai and Oba) uses a static permittivity of 9.8 to 15.2 by axis.", "Only its likeliest places were calculated, so a lower one may have been missed. Only the nearest neighbours are listed, so longer bonds may be left out.", "A shallow level's depth isn't the hybrid's own, since the model takes its mass and permittivity from the study in r²SCAN.", "The remaining notes are on the crystal's structure and ground state.", "r²SCAN puts Cu's and Ag's filled d levels too high, so such a compound's gap is typically 0.8 to 1.5 eV too narrow, and can close."], "caution": "Some of these results are doubtful; see the notes after them.", "values": {"host_band_gap_eV": 1.63, "stable_charges": [1, 0], "transition_levels": [{"charges": "+1/0", "above_valence_band_eV": 1.58, "below_conduction_band_eV": 0.05, "kind": "shallow donor"}]}, "structure": {"cell": {"a": 7.996, "b": 9.211, "c": 11.367, "alpha": 112.49, "beta": 98.25, "gamma": 101.56}, "sites": [["Ag", "2i", 0.0114, 0.1968, 0.076], ["Ag", "2i", 0.1231, 0.5983, 0.1341], ["Ag", "2i", 0.1678, 0.7192, 0.4202], ["Ag", "2i", 0.1539, 0.4058, 0.4205], ["Ag", "2i", 0.2131, 0.1654, 0.5626], ["Ag", "2i", 0.3208, 0.3695, 0.9295], ["Ag", "2i", 0.3049, 0.0693, 0.0606], ["Ag", "2i", 0.3836, 0.7673, 0.0431], ["Ag", "2i", 0.4269, 0.8691, 0.3282], ["Ag", "2i", 0.4297, 0.267, 0.4076], ["Si", "2i", 0.0716, 0.966, 0.2499], ["Si", "2i", 0.2159, 0.577, 0.7451], ["Si", "2i", 0.2637, 0.9106, 0.7344], ["Si", "2i", 0.4464, 0.5118, 0.2511], ["O", "2i", 0.0158, 0.791, 0.1226], ["O", "2i", 0.1093, -0.005, 0.7082], ["O", "2i", 0.1154, 0.4093, 0.6166], ["O", "2i", 0.1572, 0.7287, 0.7216], ["O", "2i", 0.1691, 0.5797, 0.8793], ["O", "2i", 0.1768, 0.1185, 0.2231], ["O", "2i", 0.1893, 0.9588, 0.376], ["O", "2i", 0.2745, 0.4215, 0.1271], ["O", "2i", 0.3675, 0.8872, 0.6208], ["O", "2i", 0.3894, 0.5578, 0.3892], ["O", "2i", 0.3914, 0.0143, 0.8809], ["O", "2i", 0.4311, 0.6176, 0.7606], ["O", "2i", 0.4318, 0.3268, 0.7556]], "relaxed_in": "r²SCAN", "starting_structure": "a measured one from the Crystallography Open Database"}, "ground_state": {"method": "r²SCAN", "program": "our DFT code", "energy_above_hull_meV_per_atom": 23, "magnetic_order": "none"}, "notes_on_the_results": {"notes": ["VASP then ran HSE06 on three of the defect's structures and on the perfect cell, with the atoms held. Those are the states that were stable in r²SCAN or might become so, and the hybrid hasn't tested any other charge. The valence-band top is the perfect cell's highest level, moved by r²SCAN's step from its k-point to the true top, and the gap of 1.6 eV is HSE06's by our DFT code.", "As the Fermi level rises through the gap, the defect's charge goes from +1 to 0. (+1/0) is shallow: no deeper state of its electron was found, and a hydrogen-like model with a calculated band mass of 0.52 free-electron masses binds it by roughly 0.052 eV. No negative state was found to be stable in the gap (though the crossing (+1/−1) lies only 0.34 eV inside the conduction band).", "Counting from the valence-band top, the study from r²SCAN's energies, in the same gap, has (+1/0) shallow, about 0.052 eV from the conduction-band bottom by a hydrogen-like model.", "At a charge of +1, it has 1 O at 0.98 Å.", "In HSE06 some of the charge is in a band at a charge of 0, so that state is left out.", "These further numbers aren't settled. A state at a charge of 0 isn't counted, since some of the charge is in a band. If it is counted, then by HSE06's own states, at +1, 0 and −1, (+1/0) lies 0.37 eV inside the conduction band. The energy of so spread an electron depends on the cell. At its one k-point, the perfect crystal's lowest empty level lies 0.50 eV above the conduction-band bottom, and the electron gains up to 0.09 eV by exchange with itself.", "The remaining notes are on the crystal's structure and ground state.", "The crystal's relaxation moved far from the starting structure."]}, "run_times": {"this_property": ["Our DFT code, r²SCAN single point (54 atoms, 18 k-points): 15 s on 16 vCPUs (AMD EPYC).", "Our DFT code, HSE06 single point with band energies (54 atoms, 12 k-points, bands at 1 k-point): 7.5 min on 32 vCPUs (AMD EPYC).", "Our DFT code, r²SCAN single point with band energies (54 atoms, 36 k-points, bands at 4 k-points): 28 s on 16 vCPUs (AMD EPYC).", "Our DFT code, r²SCAN DFPT Γ-point phonons, permittivity and Born charges with their ground state (54 atoms, 60 k-points, further k-points of its own for the field's response): 61 min on 16 vCPUs (AMD EPYC).", "pydefect, finite-size charge corrections, 14 runs: 2 to 7 s each on 4 vCPUs (Intel Xeon), summing to 37 s.", "Its runs, timed or not, include those on the perfect crystal, and the semilocal search for the defect's structures."]}}